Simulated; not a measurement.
{"formula": "Zn2SiO4", "space_group": "R-3", "property": "surface energy and band edges", "of": {"face": "(1 1 -2 0)", "termination": "half a plane of O, with 2 O at 0.37 Å and Zn2Si at 1.26 Å beneath it as cut"}, "method": {"name": "r²SCAN on a slab, with HSE06 for the band edges that are marked so", "program": "dft", "known_error": "In our tests on ten faces, ionisation energies were on average 0.4 eV off in HSE06 and 0.8 in r²SCAN, and up to 1.1 and 1.7 too low (MgO), and seven faces' affinities 0.3 and 0.4 eV off on average, and up to 0.9 and 1.2; the surface energy is untested."}, "notes": ["The band edges are the crystal's own, and leave out the face's states in the gap.", "The cut leaves half of one plane on each side, and a face that ends in a whole plane can have very different values.", "The cut breaks 10.7 Zn–O (1.94 to 1.98 Å) bonds per nm², for the two new faces together.", "The slab is bare and stoichiometric. A learned potential (PET-OMat) chose its cut and starting positions, from which r²SCAN relaxed it, with its middle held. A reconstruction may have been missed.", "The remaining notes are on the crystal's structure and ground state.", "The gap in r²SCAN is typically 20 to 30% too narrow, by our tests."], "caution": "Some of these results are doubtful; see the notes after them.", "values": {"surface_energy_J_per_m2": 1.14, "ionisation_energy_eV": 7.95, "electron_affinity_eV": 4.46, "ionisation_energy_hse06_eV": 8.84, "electron_affinity_hse06_eV": 4.0, "gap_at_face_eV": 2.81, "filled_surface_states_above_valence_top_eV": 0.69, "tensile_surface_stress_averaged_over_directions_N_per_m": -0.8, "outer_atoms_move_out_from_slab_middle_A": {"O": -0.06}}, "structure": {"cell": {"a": 13.942, "c": 9.289}, "sites": [["Zn", "18f", 0.0171, 0.2094, 0.0844], ["Zn", "18f", 0.0222, 0.2145, 0.4183], ["Si", "18f", 0.0155, 0.2114, 0.7504], ["O", "18f", 0.0036, 0.3219, 0.7488], ["O", "18f", 0.077, 0.2057, 0.8965], ["O", "18f", 0.082, 0.2079, 0.6068], ["O", "18f", 0.105, 0.2156, 0.25]], "relaxed_in": "r²SCAN", "starting_structure": "a measured one from the Crystallography Open Database", "slab": {"atoms": 126, "thickness_A": 20.9, "surface_cell": {"a": 8.62, "b": 9.29, "gamma": 69.0}}}, "ground_state": {"method": "r²SCAN", "program": "dft", "energy_above_hull_meV_per_atom": 0, "magnetic_order": "none"}, "notes_on_the_results": {"notes": ["Relaxing moves Zn atoms by up to 1.5 Å, so the values are of a face that has rearranged, and may no longer end as it was cut."]}, "run_times": {"this_property": ["The learned potential PET-OMat, first guess at the structure, which DFT may not use (42 atoms): 12 s on 4 vCPUs (AMD EPYC).", "The learned potential PET-OMat, screening and relaxations of candidate slabs, 4 runs: from 3.2 min (at most 128 atoms, 1 face) to 17 min (at most 200 atoms, 6 faces) on 16 vCPUs (AMD EPYC), summing to 35 min.", "r²SCAN relaxation in a fixed cell, 8 runs (4 k-points, cell with vacuum): from 34 s (84 atoms, 5 steps) to 3.2 min (210 atoms, 6 steps) on 16 vCPUs (AMD EPYC), summing to 12 min.", "r²SCAN single point, 18 runs: from 13 s (42 atoms, 36 k-points) to 12 min (126 atoms, 49 k-points, cell with vacuum) on 16 vCPUs (AMD EPYC), summing to 27 min.", "r²SCAN single point with band energies, 4 runs (cell with vacuum): from 96 s (126 atoms, 9 k-points, bands at 17 k-points) to 5.3 min (210 atoms, 6 k-points, bands at 17 k-points) on 16 vCPUs (AMD EPYC), summing to 15 min.", "r²SCAN single point with band energies (42 atoms, 3×3×3 k-mesh, bands at 1 k-point): 16 s on 4 vCPUs (AMD EPYC).", "HSE06 single point (42 atoms, 3×3×3 k-mesh): 37 s on 16 vCPUs (AMD EPYC).", "HSE06 single point, 2 runs (126 atoms, 2 k-points, cell with vacuum): 37 to 45 min each on 32 vCPUs (Intel Xeon).", "HSE06 single point, 2 runs (84 atoms, 4 k-points, cell with vacuum): 46 to 61 min each on 16 vCPUs (AMD EPYC).", "Together these used 97 vCPU-hours.", "These runs were for 4 cuts of its faces together."]}}